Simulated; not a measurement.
{"formula": "Ba2Cu2USe5", "space_group": "C2/m", "property": "effective masses", "method": {"name": "r²SCAN+rVV10 without spin–orbit coupling or phonons, as the bare bands' conductivity masses, averaged over each edge's carriers at 300 K", "program": "The DFT code and BoltzTraP2 26.3.1", "known_error": "We have no test on magnets or on bands as narrow as its electrons', whose masses depend strongly on the functional, and whose real carriers often hop as small polarons."}, "notes": ["A carrier's mass is the harmonic mean over directions.", "The distance to the next band is the least at one k-point, among the states within 0.1 eV of the edge.", "A density-of-states mass is that of one band with both spins which would hold as many carriers.", "The moments are held in their order, which a real crystal may have lost at 300 K. Another order, even of nearly the same energy, can halve or double a heavy mass.", "In reality an actinide's 5f bands are much changed by spin–orbit coupling and by correlation, which are left out, so the figures for any edge that is made of them are only a rough guide.", "Coordinates of k are in the reciprocal axes of the conventional cell.", "The remaining notes are on the crystal's structure and ground state.", "A partly filled 5f shell has several states in r²SCAN, and a calculation can end in one that is up to 0.1 eV per atom above the lowest, with another gap and another ranking of the magnetic orders.", "The ground state's moments on uranium are the spins alone, without the orbital moments that spin–orbit coupling brings. The real moments on uranium, and their order, may be quite different, or they may vanish.", "r²SCAN puts the filled 5f levels of uranium too high and the empty ones too low, so the real gap may be much wider than r²SCAN's.", "r²SCAN+rVV10 can choose the wrong magnetic order, or give one to a crystal that really has none."], "caution": "Some of these results are doubtful; see the notes after them.", "values": {"electron_mass_mₑ": 5.6, "electron_masses_by_direction_mₑ": {"along b": 2.7, "at 11° from the normal to the ab plane": 8.8, "at 11° from a": 23}, "electron_density_of_states_mass_mₑ": 4.1, "effective_density_of_conduction_states_at_300_K_per_cm3": 2.1e+20, "conduction_bottom_at": "zone-boundary point k = (0.5, 0.5, 0)", "distance_to_the_next_conduction_band_of_its_spin_eV": 0.22, "distance_to_the_conduction_bottom_of_the_other_spin_eV": 0.46, "hole_mass_mₑ": 1.6, "hole_masses_by_direction_mₑ": {"along b": 0.64, "at 4° from a": 3.3, "at 4° from the normal to the ab plane": 39}, "hole_density_of_states_mass_mₑ": 1.5, "effective_density_of_valence_states_at_300_K_per_cm3": 4.8e+19, "valence_top_at": "Γ", "distance_to_the_next_valence_band_of_its_spin_eV": 0.22, "distance_to_the_valence_top_of_the_other_spin_eV": 0.3}, "structure": {"cell": {"a": 14.038, "b": 4.226, "c": 9.679, "beta": 115.99}, "sites": [["Ba", "4i", 0.1753, 0, 0.7003], ["Cu", "4i", 0.4478, 0, 0.708], ["U", "2a", 0, 0, 0], ["Se", "2d", 0, 0.5, 0.5], ["Se", "4i", 0.1474, 0, 0.3107], ["Se", "4i", 0.3833, 0, 0.0624]], "relaxed_in": "r²SCAN+rVV10", "starting_structure": "a calculated one from the Materials Project"}, "ground_state": {"method": "r²SCAN+rVV10", "program": "dft", "energy_above_hull_meV_per_atom": 0, "magnetic_order": "ferromagnetic", "kind_of_order_is_decided_in_this_method": false}, "notes_on_the_results": {"notes": ["HSE06 puts the conduction bottom at zone-boundary point k = (1, 0, 0), so the electrons' masses may differ from these.", "HSE06 puts the valence top in the other spin, so the holes' masses may differ from these.", "The gap of these bands, 0.47 eV, is well under HSE06's, 1.42, so their edges may be other states than the real ones, or have other shapes.", "The remaining notes are on the crystal's structure and ground state.", "The magnetic order is undecided, since the states that were compared may fill their orbitals differently."]}, "run_times": {"this_property": ["r²SCAN+rVV10 single point with band energies, 5 runs (10 atoms, 144 k-points, spin-polarised): from 3.6 min (bands at 252 k-points) to 4.2 min (bands at 69 k-points) on 16 vCPUs (AMD EPYC), summing to 19 min.", "BoltzTraP2, band interpolation and Boltzmann transport (10 atoms, 10 bands, 578 irreducible k-points): 9 s on 4 vCPUs (AMD EPYC).", "Together these used 5.2 vCPU-hours."]}}